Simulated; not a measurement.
{"formula": "Y10RuCd3", "space_group": "P6_3/mmc", "property": "orbital make-up of the electronic states", "method": {"name": "r²SCAN, with Löwdin's projections of the states", "program": "our DFT code", "known_error": "In our tests on 61 crystals, our DFT code and VASP agreed within 0.05 eV on a centre and 1 point on a share nine times in ten, but another choice of orbitals often changes a share by 10 to 60% of itself, and typically moves a centre by 0.1 eV, or by 0.3 for an early metal's d and 0.7 for a metal's p."}, "notes": ["Our DFT code projects the states on free atoms' orbitals, made orthogonal by Löwdin's method, and our own script averages over energy, so counts and shares are approximate.", "A shell's centre is the mean energy of the middle 80% of its filled states, over all its element's atoms, and its marks are the means around their 10% and 90% points. Its count includes its share of the bonds, so a formally empty shell has one too.", "In our tests against measurement (in arXiv:1505.05245 and arXiv:2007.11150), r²SCAN put the d states of Zn and Cd 1.6 to 3.2 eV too high.", "Energies are from the Fermi level, and states are counted down to −12 eV, or −17 for Y 4d and Cd 4d. A shell may have gaps between its marks, so its centre is a mean and needn't be a level. Weight in a distant band can pull a mark far out, and the centre too.", "Densities of states are of both spins, and are converged to about 5%, except beside narrow peaks and in dips. Those at the Fermi level are averaged over about 0.1 eV, so beside a steep edge they take in its tail.", "The rest of the states lies in shells that aren't named, such as most elements' outer s, or in no orbital, as between the atoms. Most metals' empty p shells aren't projected on, so their neighbours' counts and shares take in part of that weight.", "The d shell of Y is wide enough to take in part of the neighbours' states, so its weight in the filled states and at the Fermi level can be too high."], "caution": "The crystal's structure or ground state is in some doubt; see the notes after the results.", "structure": {"cell": {"a": 9.682, "c": 9.782}, "sites": [["Y", "2a", 0, 0, 0], ["Y", "6h", 0.5417, 0.0834, 0.25], ["Y", "12k", 0.21, 0.42, 0.0619], ["Ru", "2c", "1/3", "2/3", 0.25], ["Cd", "6h", 0.8853, 0.7706, 0.25]], "relaxed_in": "r²SCAN", "starting_structure": "a calculated one from the Materials Project"}, "values": {"filled_shells": {"Y 4d": {"electrons_per_atom": 2.1, "centre_eV": -1.19, "lower_mark_eV": -3.0, "upper_mark_eV": -0.2}, "Ru 4d": {"electrons_per_atom": 7.6, "centre_eV": -2.22, "lower_mark_eV": -2.6, "upper_mark_eV": -1.3}, "Cd 4d": {"electrons_per_atom": 9.9, "centre_eV": -8.77, "lower_mark_eV": -9.0, "upper_mark_eV": -8.6}}, "states_at_the_fermi_level_per_eV_per_atom": 0.7, "mean_states_per_eV_per_atom_in_ranges_from_the_fermi_level": {"−1.5 to 0 eV": 0.89, "−0.3 to 0 eV": 0.92, "0 to 0.3 eV": 0.69, "0 to 1.5 eV": 1.0}, "shares_at_the_fermi_level_percent": {"Y 4d": 76, "Ru 4d": 2, "the rest": 21}, "states_at_the_fermi_level_per_eV_per_atom_of_its_element": {"Y 4d": 0.75, "Ru 4d": 0.2, "Cd 4d": 0.013}}, "ground_state": {"method": "r²SCAN", "program": "our DFT code", "energy_above_hull_meV_per_atom": 0, "magnetic_order": "ferromagnetic", "kind_of_order_is_decided_in_this_method": false}, "notes_on_the_results": {"notes": ["Within 1.5 eV of the Fermi level the density of states, per eV and atom and averaged over about 0.1 eV, is highest (1.61) at the upper end of that range. Within 1.5 eV of the Fermi level it is lowest (0.47) at −1.40 eV.", "The remaining notes are on the crystal's structure and ground state.", "The magnetic order is undecided, since the lowest states are too close to rank with confidence. DFT often gives a metal weak moments that the real one lacks, so this one's may not be real."]}, "run_times": {"this_property": ["Our DFT code, r²SCAN single point with density of states (28 atoms, 100 k-points, 448-point k-mesh for the density of states, spin-polarised): 3.3 min on 16 vCPUs (AMD EPYC)."]}}